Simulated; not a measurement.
{"formula": "ZnTcF6", "space_group": "P-31c", "property": "effective masses", "method": {"name": "r²SCAN without spin–orbit coupling or phonons, as the bare bands' conductivity masses, averaged over each edge's carriers at 300 K", "program": "The DFT code and BoltzTraP2 26.3.1"}, "notes": ["A carrier's mass is the harmonic mean over directions.", "The distance to the next band is the least at one k-point, among the states within 0.1 eV of the edge.", "The masses are averaged over magnetic domains.", "The moments are held in their order, which a real crystal may have lost at 300 K. Another order, even of nearly the same energy, can halve or double a heavy mass.", "Values are capped at 50 mₑ. A heavier mass is only rough, and the interpolation's noise can make it far too light.", "The remaining notes are on the crystal's structure and ground state.", "r²SCAN can choose the wrong magnetic order, or give one to a crystal that really has none."], "caution": "Some of these results are doubtful; see the notes after them.", "values": {"electron_mass_mₑ": 14, "electron_masses_by_direction_mₑ": {"in the ab plane": 11, "along c": 26}, "electron_density_of_states_mass_mₑ": 13, "effective_density_of_conduction_states_at_300_K_per_cm3": 1.1e+21, "distance_to_the_next_conduction_band_of_its_spin_eV": 0.0, "hole_mass_mₑ": 37, "hole_masses_by_direction_mₑ": {"in the ab plane": 30, "along c": "over 50"}, "hole_density_of_states_mass_mₑ": 30, "effective_density_of_valence_states_at_300_K_per_cm3": 4.1e+21, "distance_to_the_next_valence_band_of_its_spin_eV": 0.0}, "structure": {"cell": {"a": 4.976, "c": 9.358}, "sites": [["Zn", "2c", "1/3", "2/3", 0.25], ["Tc", "2b", 0, 0, 0], ["F", "12i", 0.0215, 0.3272, 0.1215]], "relaxed_in": "r²SCAN", "starting_structure": "a calculated one from the Alexandria database"}, "ground_state": {"method": "r²SCAN", "program": "dft", "energy_above_hull_meV_per_atom": 6, "magnetic_order": "antiferromagnetic"}, "notes_on_the_results": {"notes": ["Two bands of one spin meet at the conduction bottom, to within 5 meV.", "Holes: 30.5 mₑ in the ab plane and 64 along c, with a harmonic mean of 36.9. Their density-of-states mass, with all bands and valleys, is 30.0 mₑ. Two bands of one spin meet at the edge, to within 5 meV.", "The magnetic cell is twice as large as the crystal's primitive cell. That folds the bands, so the next band can be the same one, brought from another wavevector.", "The remaining notes are on the crystal's structure and ground state.", "The crystal lies 6 meV per atom above another structure of this formula, one built by analogy with a form of ZnMnF₆, in space group R-3.", "Without a U, the gap in r²SCAN of a compound with moments on an open d shell can be several times too narrow."], "on_the_method": {"known_error": "We have no test on magnets or on bands as narrow as its electrons' and holes', whose masses depend strongly on the functional, and whose real carriers often hop as small polarons."}}, "run_times": {"this_property": ["r²SCAN single point with band energies, 4 runs (32 atoms, 128 k-points, spin-polarised): from 17 s (bands at 48 k-points) to 3.0 min (bands at 320 k-points) on 16 vCPUs, summing to 7.3 min.", "BoltzTraP2, band interpolation and Boltzmann transport (32 atoms, 24 bands, 253 irreducible k-points): 7 s on 4 vCPUs (AMD EPYC).", "Together these used 2.0 vCPU-hours."]}}